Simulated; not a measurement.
{"what": "The least recoil energy that knocks Ge off a surface, as in sputtering and in the ion step of plasma atomic layer etching", "surface": "fluorinated rutile GeO₂(110), with 5.6 terminal F and 5.6 bridging F per nm²", "kick": "It's given to the Ge atom, along the outward normal.", "series": "Other records change the material, its ending, the modifier, its coverage, the kicked atoms or the angle.", "method": "Born–Oppenheimer molecular dynamics in plane-wave PAW DFT, with r²SCAN in VASP, a cutoff of 400 eV and no dipole correction. It has Γ alone, Gaussian smearing of 0.08 eV, whose free energy it follows, and the PAW files F, Ge and O.", "search": "The kicked atoms are given one common velocity, and the rest start still, at 0 K. Velocity Verlet moves them on VASP's forces, with no thermostat and a time step that keeps each move under about 0.1 Å. As bonds stretch, the electrons are solved again from spin-polarised starts, and a lower state is taken. A trial near the threshold then goes back to about where that state became the lower. The energy that it still gains is added to the outward motion of the kicked atoms and their ligands. A trial ends once the leading atom has turned back, or has come clear, with whatever it carries, by 2.5 Å more than the covalent radii's sum and at least 4 Å, or by 0.8 Å less once it's over the whole slab and pulled by under 0.2 eV/Å. One that does neither in 1.6 ps or 700 steps, or that nears the slab's next image, counts as not leaving. One that is clear counts as leaving if it has energy to spare. That is its kinetic energy along the normal, less the binding that remains and the numerical drift of the total energy, of which a hot molecule, or one with atoms that weren't kicked, is charged only its rise's share. The binding comes from the slab and the fragment calculated apart, each neutral and as it stands. Kicks are tried until one that takes it off and one that doesn't lie within 6%. That assumes that a stronger kick never does less, which can fail where the atom runs into others or can take them with it. Where that seemed likely, a weaker kick was tried too.", "limits": "This is one site and one direction, and counts only the first flight. What leaves is taken to be neutral, and the electrons stay in their lowest state that was found. Their total spin is free to change, which a real flight may be too quick for, and would then cost more. There are no vibrations, which would spread the threshold, and no spin–orbit coupling, which would lower it for a heavy open-shell atom. It isn't the ion energy at which sputtering begins, since an ion passes on only part of its energy, and that has to be turned outwards.", "check_against_measurements": "Three thresholds in r²SCAN were checked against electron-beam damage. A threshold's largest part is the energy to free an atom, which was checked by 24 elements' cohesive energies, without zero-point or spin–orbit terms. In r²SCAN those are a mean of 0.36 eV (6%) off, and the differences between elements 0.51 eV (25%), of which 94% have the right sign. The three thresholds meet the marks that were set beforehand, and those differences miss theirs, of 20%. Neither check has a surface of this sort, so it's unchecked.", "slab": "F₂₄Ge₄₈O₈₄, over 107 Å². The slab was cut from the bulk crystal, with 4 trilayers, of which the lowest 2 are held. Some of the top layer's O were each exchanged for two F, at places that were sought with the learned potential PET-MAD and ranked in r²SCAN+rVV10. Its back has the same ending, which is held too. Binding on this face changes with the number of layers. On the bare slab, split water is bound about 0.1 eV (7%) more weakly than with five or six. Its lattice is r²SCAN+rVV10's, from our DFT code. Its free atoms were relaxed in r²SCAN in VASP, to a largest force of 0.03 eV/Å.", "threshold_in_r²SCAN": {"eV": 16.7, "between_eV": [16.62, 17.16], "found": "where the spare energy vanishes, by interpolation", "the_Ge_leaves_just_above_it_as": "GeF₂"}, "the_kicked_atoms": {"about": "In r²SCAN, before the kick. Bonds are judged by distance, up to 1.25 times the covalent radii's sum, but none is counted between a compound's cations, and only one for an H on a non-metal. Bader's charges scatter by about 0.1 e between like atoms.", "kicked_mass_Da": 72.6, "depth_of_the_Ge_under_the_highest_atom_Å": 1.96, "bonds_to_the_rest_Å": {"Ge–O": [1.85, 1.85, 1.86, 1.87], "Ge–F": [1.92, 1.92]}, "in_the_way": "Going straight, a kicked Ge would pass 1.43 Å from F 146. They're 1.92 Å apart at rest, and their covalent radii sum to 1.77. That atom is carried off too.", "Bader_charges_e": {"the_kicked_Ge": 2.46, "mean_of_the_atoms_that_hold_it": {"F": -0.66, "O": -1.2}}, "the_slab's_gap_on_these_k_points_eV": 2.69}, "frozen_removal_energy": {"about": "The energy to take the kicked atoms far away with every atom frozen, theirs and the slab's, as single points on the r²SCAN structure. The slab and the free atoms are each neutral, and each the lowest that a few starting spins led to. The other methods start from r²SCAN's electronic states, and only rVV10 has long-range dispersion. Nothing relaxes, so it's more than a desorption energy.", "eV": {"r²SCAN": 16.18, "r²SCAN+rVV10": 16.43, "PBEsol": 16.04, "RPBE": 13.88, "HSE06": 16.46}, "the_methods": "agree that it costs energy", "spread_eV": 2.58, "spread_%_of_r²SCAN's": 15.9, "moments_in_r²SCAN_μB": {"free Ge": 2, "the slab that is left": 4.0}}, "trials_in_r²SCAN": [{"kick_eV": 12.47, "outcome": "the Ge turned back", "after_fs": 131, "steps_calculated": 51, "highest_rise_Å": 2.28, "drift_of_the_total_energy_%_of_the_kick": 1.3}, {"kick_eV": 16.1, "outcome": "the Ge turned back", "after_fs": 112, "steps_calculated": 50, "highest_rise_Å": 2.66, "gained_by_changes_of_spin_state_eV": 0.04, "drift_of_the_total_energy_%_of_the_kick": 1.0}, {"kick_eV": 16.62, "outcome": "GeF₂ comes clear, but would fall back", "after_fs": 156, "steps_calculated": 61, "highest_rise_Å": 3.57, "kinetic_energy_along_the_normal_eV": 0.61, "binding_that_remains_eV": 0.56, "spare_eV": -0.11, "gained_by_changes_of_spin_state_eV": 0.02, "drift_of_the_total_energy_%_of_the_kick": 1.5}, {"kick_eV": 17.16, "outcome": "GeF₂ leaves", "after_fs": 146, "steps_calculated": 60, "highest_rise_Å": 4.79, "kinetic_energy_along_the_normal_eV": 1.76, "binding_that_remains_eV": 0.5, "spare_eV": 1.15, "gained_by_changes_of_spin_state_eV": 0.04, "drift_of_the_total_energy_%_of_the_kick": 0.8}, {"kick_eV": 18.29, "outcome": "GeF₂ leaves", "after_fs": 144, "steps_calculated": 69, "highest_rise_Å": 5.26, "kinetic_energy_along_the_normal_eV": 3.0, "binding_that_remains_eV": 0.23, "spare_eV": 2.74, "gained_by_changes_of_spin_state_eV": 0.21, "drift_of_the_total_energy_%_of_the_kick": 0.1}, {"kick_eV": 20.78, "outcome": "GeF₂ leaves", "after_fs": 147, "steps_calculated": 87, "highest_rise_Å": 5.65, "kinetic_energy_along_the_normal_eV": 3.51, "binding_that_remains_eV": 0.2, "spare_eV": 3.24, "gained_by_changes_of_spin_state_eV": 0.05, "drift_of_the_total_energy_%_of_the_kick": 0.5}, {"kick_eV": 22.95, "outcome": "GeF₂ leaves", "after_fs": 110, "steps_calculated": 68, "highest_rise_Å": 5.12, "kinetic_energy_along_the_normal_eV": 4.69, "binding_that_remains_eV": 1.14, "spare_eV": 3.47, "gained_by_changes_of_spin_state_eV": 0.06, "drift_of_the_total_energy_%_of_the_kick": 0.4}], "the_slowest_flight_that_left": {"about": "In r²SCAN, after the kick of 17.16 eV. The rise, the kinetic energy and the pull are along the normal, for the centre of mass of the kicked atoms with any ligands that hung on them, less any that have broken away. Their moment is that within the PAW spheres, which hold only part of it.", "columns": ["fs", "rise_Å", "kinetic_energy_eV", "the_cell's_potential_energy_eV", "pull_back_eV_per_Å", "moment_μB"], "rows": [[8.17, 0.53, 13.98, 2.88, 11.07, 0.0], [18.05, 1.06, 8.22, 4.85, 8.32, 0.0], [30.18, 1.57, 5.53, 7.12, 2.63, 0.2], [42.24, 2.01, 4.56, 9.74, 2.25, 0.23], [58.76, 2.54, 3.41, 11.85, 1.71, 0.04], [76.75, 3.05, 2.73, 11.86, 0.27, 0.27], [94.39, 3.55, 3.61, 11.04, -1.43, 0.16], [111.81, 4.09, 3.02, 11.28, 3.13, 0.0], [129.59, 4.51, 1.27, 11.22, 4.56, 0.0]], "hardest_pull_eV_per_Å": 12.09, "at_a_rise_of_Å": 0.71, "as_GeF₂_comes_clear": {"angle_from_the_normal_deg": 6, "kinetic_energy_of_its_sideways_motion_eV": 0.02, "kinetic_energy_of_its_rotation_and_vibration_eV": 0.17, "kinetic_energy_of_the_slab_eV": 2.47, "largest_move_of_an_atom_of_the_slab_Å": 0.38}}, "least_energy_of_a_particle_that_could_give_the_kick": {"about": "By the kinematics of one elastic head-on collision, from the r²SCAN threshold. They hold only for one direct hit from behind the atom, as by an electron that has crossed a thin foil, and aren't thresholds for a plasma's ions.", "an_ion_eV": {"He": 84.2, "Ne": 24.5, "Ar": 18.2, "Kr": 16.8, "Xe": 18.2}, "an_electron_keV": 397.0}, "tests_of_the_method": {"The frozen removal energy in r²SCAN on a shifted 2×2 mesh": {"eV": 16.2, "difference_eV": 0.02, "difference_%": 0.1}}, "structure": {"about": "In Å, with atoms counted from 0.", "cell": [[10.619, 0.0, 0.0], [3.333, 10.083, 0.0], [0.0, 0.0, 27.0]], "symbols": ["F", "F", "F", "F", "F", "F", "F", "F", "F", "F", "F", "F", "Ge", "Ge", "Ge", "Ge", "Ge", "Ge", "O", "O", "O", "O", "O", "O", "O", "O", "O", "O", "O", "O", "Ge", "Ge", "Ge", "Ge", "Ge", "Ge", "O", "O", "O", "O", "O", "O", "O", "O", "O", "O", "O", "O", "Ge", "Ge", "Ge", "Ge", "Ge", "Ge", "O", "O", "O", "O", "O", "O", "O", "O", "O", "O", "O", "O", "Ge", "Ge", "Ge", "Ge", "Ge", "Ge", "O", "O", "O", "O", "O", "O", "O", "O", "O", "O", "O", "O", "Ge", "Ge", "Ge", "Ge", "Ge", "Ge", "O", "O", "O", "O", "O", "O", "O", "O", "O", "O", "O", "O", "Ge", "Ge", "Ge", "Ge", "Ge", "Ge", "O", "O", "O", "O", "O", "O", "O", "O", "O", "O", "O", "O", "Ge", "Ge", "Ge", "Ge", "Ge", "Ge", "O", "O", "O", "O", "O", "O", "O", "O", "O", "O", "O", "O", "Ge", "Ge", "Ge", "Ge", "Ge", "Ge", "F", "F", "F", "F", "F", "F", "F", "F", "F", "F", "F", "F"], "positions": [[6.977, 5.042, 2.0], [9.302, 6.722, 2.0], [0.0, 0.0, 2.0], [4.652, 3.361, 2.0], [11.627, 8.402, 2.0], [2.326, 1.68, 2.0], [5.155, 7.562, 2.662], [2.83, 5.882, 2.662], [11.123, 4.201, 2.662], [7.48, 9.243, 2.663], [8.798, 2.521, 2.663], [6.473, 0.841, 2.663], [6.977, 5.042, 3.717], [0.0, 0.0, 3.717], [4.651, 3.361, 3.717], [9.302, 6.722, 3.717], [11.627, 8.403, 3.717], [2.326, 1.681, 3.717], [5.082, 5.214, 3.83], [7.407, 6.895, 3.83], [2.756, 3.534, 3.83], [9.733, 8.575, 3.83], [8.725, 0.173, 3.83], [11.05, 1.854, 3.83], [2.903, 8.23, 3.83], [5.228, 9.91, 3.83], [11.196, 6.55, 3.83], [4.22, 1.508, 3.831], [8.871, 4.869, 3.831], [6.546, 3.189, 3.831], [3.992, 6.722, 3.933], [1.667, 5.042, 3.933], [6.318, 8.403, 3.934], [7.635, 1.681, 3.934], [5.31, 0.0, 3.934], [9.961, 3.361, 3.934], [2.83, 5.882, 5.081], [5.155, 7.562, 5.081], [7.48, 9.243, 5.081], [11.124, 4.201, 5.081], [6.473, 0.841, 5.081], [8.798, 2.521, 5.082], [2.326, 1.681, 5.687], [6.977, 5.042, 5.687], [9.302, 6.722, 5.687], [4.651, 3.361, 5.687], [11.628, 8.402, 5.687], [0.0, 0.0, 5.687], [2.83, 5.882, 7.008], [5.155, 7.562, 7.008], [7.481, 9.243, 7.008], [6.473, 0.84, 7.008], [8.798, 2.521, 7.009], [11.124, 4.201, 7.009], [3.287, 7.699, 6.958], [5.612, 9.379, 6.957], [6.93, 2.657, 6.957], [9.255, 4.338, 6.958], [11.58, 6.018, 6.958], [4.604, 0.977, 6.957], [10.666, 2.385, 6.957], [4.698, 5.746, 6.957], [8.341, 0.704, 6.957], [7.023, 7.426, 6.957], [9.349, 9.106, 6.957], [2.373, 4.065, 6.957], [5.814, 4.201, 6.884], [1.163, 0.84, 6.883], [12.79, 9.243, 6.883], [8.139, 5.882, 6.883], [3.488, 2.521, 6.883], [10.465, 7.562, 6.883], [6.976, 5.042, 8.112], [11.627, 8.403, 8.112], [0.0, 0.0, 8.112], [2.326, 1.681, 8.112], [4.651, 3.361, 8.112], [9.302, 6.722, 8.112], [5.156, 7.561, 8.9], [2.83, 5.881, 8.9], [8.799, 2.52, 8.9], [7.481, 9.242, 8.9], [6.473, 0.84, 8.9], [11.124, 4.2, 8.9], [5.311, 0.0, 10.136], [1.668, 5.041, 10.136], [6.318, 8.402, 10.136], [3.993, 6.721, 10.136], [7.636, 1.68, 10.136], [9.961, 3.36, 10.136], [9.759, 8.539, 10.056], [2.782, 3.498, 10.056], [11.076, 1.818, 10.056], [5.108, 5.179, 10.056], [8.751, 0.137, 10.056], [7.433, 6.859, 10.056], [11.172, 6.584, 10.054], [8.846, 4.903, 10.054], [4.195, 1.543, 10.054], [6.521, 3.223, 10.054], [2.878, 8.264, 10.054], [5.203, 9.945, 10.054], [4.651, 3.361, 10.004], [9.303, 6.722, 10.003], [6.977, 5.041, 10.004], [0.001, 0.0, 10.003], [11.628, 8.402, 10.003], [2.327, 1.68, 10.003], [5.156, 7.562, 11.345], [8.799, 2.521, 11.345], [7.481, 9.242, 11.345], [2.83, 5.882, 11.345], [6.473, 0.84, 11.345], [11.124, 4.201, 11.345], [6.979, 5.04, 11.945], [9.304, 6.721, 11.945], [4.653, 3.36, 11.945], [11.63, 8.401, 11.944], [3.336, 10.082, 11.944], [2.328, 1.679, 11.945], [5.816, 4.2, 13.108], [10.467, 7.561, 13.108], [8.141, 5.881, 13.108], [12.792, 9.242, 13.107], [3.491, 2.52, 13.108], [1.165, 0.84, 13.108], [9.232, 4.372, 13.218], [6.907, 2.691, 13.218], [11.558, 6.052, 13.218], [4.581, 1.011, 13.218], [3.264, 7.732, 13.218], [5.589, 9.413, 13.218], [4.725, 5.71, 13.216], [7.051, 7.39, 13.216], [9.376, 9.071, 13.216], [2.4, 4.029, 13.216], [8.368, 0.669, 13.216], [10.694, 2.349, 13.216], [2.832, 5.88, 13.328], [7.483, 9.241, 13.328], [6.475, 0.839, 13.328], [11.126, 4.2, 13.328], [5.157, 7.561, 13.328], [8.8, 2.519, 13.328], [6.979, 5.041, 14.384], [9.304, 6.722, 14.384], [4.654, 3.361, 14.384], [11.63, 8.402, 14.383], [3.336, 10.082, 14.383], [2.328, 1.68, 14.384], [2.837, 5.882, 15.067], [7.488, 9.242, 15.066], [6.48, 0.84, 15.067], [5.162, 7.562, 15.066], [11.131, 4.201, 15.066], [8.805, 2.521, 15.067]], "held_atoms": [0, 1, 2, 3, 4, 5, 6, 7, 8, 9, 10, 11, 12, 13, 14, 15, 16, 17, 18, 19, 20, 21, 22, 23, 24, 25, 26, 27, 28, 29, 30, 31, 32, 33, 34, 35, 36, 37, 38, 39, 40, 41, 42, 43, 44, 45, 46, 47, 48, 49, 50, 51, 52, 53, 54, 55, 56, 57, 58, 59, 60, 61, 62, 63, 64, 65, 66, 67, 68, 69, 70, 71, 72, 73, 74, 75, 76, 77], "kicked_atoms": [120], "direction_of_the_kick": [0, 0, 1], "moves_of_over_0.2_Å_by_the_end_of_the_trial_at_17.16_eV": {"Ge 120": [0.12, -0.15, 4.79], "O 126": [-0.05, 0.03, 0.22], "O 127": [0.18, -0.24, 0.17], "O 129": [-0.01, 0.06, 0.22], "O 130": [-0.01, 0.02, 0.26], "O 136": [0.08, -0.1, 0.36], "Ge 140": [0.02, -0.02, 0.24], "Ge 143": [0.02, -0.02, 0.24], "F 144": [-0.44, -0.28, 2.19], "F 146": [0.41, 0.34, 2.19], "F 152": [0.03, -0.08, 0.27], "F 155": [0.07, -0.05, 0.27]}}, "run_times": ["r²SCAN relaxation in VASP (156 atoms): 876 s on 32 vCPUs (AMD EPYC).", "single point in VASP (r²SCAN), 9 runs (153 to 156 atoms): 166 to 1,570 s each on 32 vCPUs (AMD EPYC, Intel Xeon).", "single points of a free atom or molecule in VASP, in several spin states (r²SCAN), 6 runs (1 to 3 atoms): 32 to 87 s each on 16 vCPUs (AMD EPYC, Intel Xeon).", "a leg of a r²SCAN trajectory in VASP, 22 runs (156 atoms): 1,393 to 8,029 s each on 32 vCPUs (AMD EPYC, Intel Xeon).", "single points in VASP (r²SCAN, r²SCAN+rVV10, PBEsol, RPBE), 2 runs (155 to 156 atoms): 251 to 1,338 s each on 32 vCPUs (AMD EPYC, Intel Xeon).", "single points of a free atom or molecule in VASP, in several spin states (r²SCAN, r²SCAN+rVV10, PBEsol, RPBE) (1 atoms): 58 s on 16 vCPUs (Intel Xeon).", "r²SCAN single point in VASP, with Bader's charges by critic2 (156 atoms): 171 s on 32 vCPUs (AMD EPYC).", "single points in VASP (r²SCAN, HSE06), 2 runs (155 to 156 atoms): 1,412 to 1,848 s each on 32 vCPUs (AMD EPYC, Intel Xeon).", "single points of a free atom or molecule in VASP, in several spin states (r²SCAN, HSE06) (1 atoms): 72 s on 16 vCPUs (AMD EPYC)."]}